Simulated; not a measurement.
{"formula": "Eu5(PO4)3Cl", "space_group": "P6_3/m", "property": "electric field gradients and quadrupole couplings", "method": {"name": "r²SCAN", "program": "dft", "known_error": "In our tests on 74 crystals, none a known magnet or with a U, 83 quadrupole couplings lay typically 10% from the measured ones, but small ones can be far off, and in four salts with nearly degenerate d orbitals Fe's Mössbauer splittings were mostly 1.6 to 3 times too large."}, "notes": ["The gradients are for atoms at rest. Vzz is the tensor's principal value of largest size. A coupling is the size of eQVzz/h, for the isotope's tabulated quadrupole moment Q (Stone, IAEA, INDC(NDS)-0833, 2021). A site's number counts its element's sites in the structure's order.", "Spin–orbit coupling is left out, which can move the gradients at and beside Eu. In our tests it moved some heavy elements' by next to nothing, and Bi's in Bi₂Se₃ by over half.", "We haven't compared a gradient at Eu with measurement, so the known error doesn't cover it.", "The gradients are those of the magnetic state, whose order, uneven filling of the orbitals or slight distortion can give a site a gradient or an asymmetry that the structure's symmetry forbids. Where it makes a site's atoms differ, the largest is given. An NQR line leaves out the hyperfine field of that order, which would split it.", "The remaining notes are on the crystal's structure and ground state.", "r²SCAN can make the volume of a compound of divalent Eu 5% too small.", "r²SCAN puts europium's filled 4f states too high, so the real gap may be much wider than r²SCAN's.", "r²SCAN can choose the wrong magnetic order, or give one to a crystal that really has none."], "structure": {"cell": {"a": 9.867, "c": 7.157}, "sites": [["Eu", "4f", "1/3", "2/3", 0.0021], ["Eu", "6h", 0.0085, 0.2548, 0.25], ["P", "6h", 0.4079, 0.3721, 0.25], ["O", "6h", 0.1436, 0.6646, 0.25], ["O", "6h", 0.5303, 0.1194, 0.25], ["O", "12i", 0.0921, 0.3586, 0.5754], ["Cl", "2b", 0, 0, 0]], "relaxed_in": "r²SCAN", "starting_structure": "a calculated one from the Materials Project"}, "values": {"sites": {"Eu1": {"Vzz_1e21_V_per_m2": -4.2, "asymmetry": 0.0, "isotope": "151Eu", "quadrupole_coupling_size_MHz": 91.6, "highest_NQR_line_MHz": 27.5}, "Eu2": {"Vzz_1e21_V_per_m2": -13.0, "asymmetry": 0.37, "isotope": "151Eu", "quadrupole_coupling_size_MHz": 285, "highest_NQR_line_MHz": 83.4}, "P": {"Vzz_1e21_V_per_m2": 0.65, "asymmetry": 0.13}, "O1": {"Vzz_1e21_V_per_m2": 8.19, "asymmetry": 0.22, "isotope": "17O", "quadrupole_coupling_size_MHz": 5.07, "highest_NQR_line_MHz": 1.51}, "O2": {"Vzz_1e21_V_per_m2": 7.6, "asymmetry": 0.15, "isotope": "17O", "quadrupole_coupling_size_MHz": 4.7, "highest_NQR_line_MHz": 1.4}, "O3": {"Vzz_1e21_V_per_m2": 7.72, "asymmetry": 0.13, "isotope": "17O", "quadrupole_coupling_size_MHz": 4.78, "highest_NQR_line_MHz": 1.43}, "Cl": {"Vzz_1e21_V_per_m2": 2.65, "asymmetry": 0.0, "Vzz_axis": "along c", "isotope": "35Cl", "quadrupole_coupling_size_MHz": 5.24, "highest_NQR_line_MHz": 2.62}}}, "ground_state": {"method": "r²SCAN", "program": "dft", "energy_above_hull_meV_per_atom": 0, "magnetic_order": "ferromagnetic"}, "notes_on_the_results": {"notes": ["By Löwdin's projections, Cl's p orbital along the axis of Vzz holds 1.79 electrons, and the two across it 1.81 each on average. These counts move charge from anions to cations, so they compare only between sites with like neighbours, and to about 0.03 electron. In our tests an imbalance of under 0.2 electron followed the gradient poorly."]}, "run_times": {"this_property": ["r²SCAN single point with electric field gradients (42 atoms, 96 k-points, spin-polarised): 1.8 min on 16 vCPUs (AMD EPYC).", "r²SCAN single point (42 atoms, 96 k-points, spin-polarised): 1.8 min on 16 vCPUs (AMD EPYC).", "Together these used 56 vCPU-minutes."]}}